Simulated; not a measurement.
{"formula": "Cs3PaPu2S6", "space_group": "C2/m", "property": "relaxed structure and formation energy", "method": {"name": "r²SCAN+rVV10", "program": "dft", "known_error": "On compounds of Pa to Cm in our tests, with or without rVV10, it missed over 50 measured formation enthalpies by 0.07 to 0.08 eV per atom and 147 volumes by 2.2% on average."}, "notes": ["A learned potential took the relaxation's first steps, and DFT finished it. No distortion of lower symmetry was looked for, except any that an order of spins or orbitals brings, so the crystal may be unstable against one.", "The values with spin–orbit coupling rest on a further run, with no atom moved and the spins started along c. All the others leave it out. With Pa to Cm we haven't tested the coupling's effect on the formation energy against measurement, and it can differ much between functionals and between programs.", "The hull is built from a list of measured and predicted phases of these elements, in the same method. Most of those were relaxed by a learned potential and then loosely by DFT, which in a few left the potential's cell as it was.", "In our tests the cohesive energies of Th to Cm missed by up to 1 eV per atom.", "The density takes Pu's mass number as 244.", "The states at the Fermi level are averaged over about 0.1 eV.", "A label such as Cs1 counts that element's sites, in the structure's order.", "Our list of phases has no other structure of this formula, so none was compared.", "Few compounds of Pa have been made, so a missing competing phase is likelier than usual.", "A partly filled 5f shell has several states in r²SCAN, and a calculation can end in one that is up to 0.1 eV per atom above the lowest, with another gap and another ranking of the magnetic orders.", "The moments on protactinium and plutonium are the spins alone, without the orbital moment, which opposes the spin and is usually as large or larger. The real moments on protactinium and plutonium, and their order, may be quite different, or they may vanish. With five 5f electrons plutonium's real moment is about 1 μB at most, and with six it is zero, so a larger spin here doesn't mean a larger real moment.", "Protactinium and plutonium have no stable isotopes, so this crystal is radioactive.", "r²SCAN puts the filled 5f levels of protactinium and plutonium too high and the empty ones too low, which can close a gap, and then makes its magnetic order unreliable.", "r²SCAN+rVV10 can give a metal moments that are too large, or that the real one lacks, and can choose the wrong order."], "caution": "Some of these results are doubtful; see the notes after them.", "structure": {"cell": {"a": 7.196, "b": 12.533, "c": 8.368, "beta": 106.79}, "sites": [["Cs", "2a", 0, 0, 0], ["Cs", "4g", 0, 0.3306, 0], ["Pa", "2d", 0, 0.5, 0.5], ["Pu", "4h", 0, 0.1665, 0.5], ["S", "4i", 0.2367, 0, 0.6854], ["S", "8j", 0.2229, 0.3382, 0.6849]], "relaxed_in": "r²SCAN+rVV10", "before_relaxation": {"source": "a calculated one from the Alexandria database", "space_group": "C2/m", "cell": {"a": 7.2, "b": 12.468, "c": 8.418, "beta": 106.54}, "sites": [["Cs", "2a", 0, 0, 0], ["Cs", "4g", 0, 0.3309, 0], ["Pa", "2d", 0, 0.5, 0.5], ["Pu", "4h", 0, 0.1665, 0.5], ["S", "4i", 0.2378, 0, 0.6818], ["S", "8j", 0.2217, 0.3385, 0.6808]]}}, "values": {"formation_energy_eV_per_atom": -1.9, "energy_above_hull_meV_per_atom": 0, "cohesive_energy_eV_per_atom": 4.82, "band_gap_eV": 0.0, "states_at_fermi_level_per_eV_per_atom": 0.68, "unenhanced_sommerfeld_coefficient_mJ_per_K2_per_mol_of_atoms": 1.61, "density_g_per_cm3": 6.02, "volume_Å3_per_atom": 30.1, "magnetic_order": "ferromagnetic", "kind_of_order_is_decided_in_this_method": false, "net_moment_μB_per_formula_unit": 12.0, "formation_energy_with_spin_orbit_eV_per_atom": -1.88, "band_gap_with_spin_orbit_eV": 0.0, "states_at_fermi_level_with_spin_orbit_per_eV_per_atom": 0.68, "dimensions_of_bonding": 3, "is_polar": false, "nearest_neighbours_Å": {"Pa–S": 2.76, "Pu–S": 2.85, "Cs–S": 3.46}, "neighbours": {"Cs1": "6 S (4 at 3.46 and 2 at 3.52 Å)", "Cs2": "6 S (2 at 3.46, 2 at 3.49 and 2 at 3.52 Å)", "Pa": "6 S (4 at 2.76 and 2 at 2.77 Å) [PaS₆ octahedron, angles 86 to 94°]", "Pu": "6 S (2 at 2.85 and 4 at 2.86 Å) [PuS₆ octahedron, angles 82 to 96°]", "S1": "1 Pa at 2.77 Å, 2 Pu at 2.85 Å and 3 Cs (2 at 3.49 and 1 at 3.52 Å)", "S2": "1 Pa at 2.76 Å, 2 Pu at 2.86 Å and 3 Cs (2 at 3.46 and 1 at 3.52 Å)"}, "lowest_mixture_of_other_formulas": [{"formula": "Cs2PaS3", "space_group": "C2/m", "share_of_atoms": 0.5, "formation_energy_eV_per_atom": -1.747, "structure_is_by_analogy": true}, {"formula": "CsPuS2", "space_group": "P6_3/mmc", "share_of_atoms": 0.333, "formation_energy_eV_per_atom": -1.956, "structure_is_from": "Alexandria"}, {"formula": "PuS", "space_group": "R-3m", "share_of_atoms": 0.167, "formation_energy_eV_per_atom": -2.178, "structure_is_from": "the Materials Project"}], "energy_above_that_mixture_meV_per_atom": -11}, "notes_on_the_results": {"notes": ["Through its 6 S, Pa shares edges with 6 Pu. Through its 6 S, Pu shares edges with 3 Pa and 3 Pu. That count leaves out Cs.", "The formation energy is relative to bcc Cs, tetragonal Pa, distorted δ-Pu (not its usual form, antiferromagnetic in r²SCAN+rVV10, unlike the real metal) and orthorhombic S₈.", "The magnetic order is undecided, since the lowest states are too close to rank with confidence."]}, "run_times": {"relaxation_and_ground_state": ["The learned potential PET-OMat, first guess at the structure, which DFT may not use (12 atoms): 12 s on 4 vCPUs (Intel Xeon).", "r²SCAN+rVV10 single point (12 atoms, 24 k-points, spin-polarised): 5.7 min on 4 vCPUs (Intel Xeon).", "r²SCAN+rVV10 single point, 25 runs (spin-polarised): from 43 s (12 atoms, 180 k-points, light settings) to 33 min (24 atoms, 80 k-points, light settings) on 16 vCPUs, summing to 3.2 h.", "r²SCAN+rVV10 relaxation, with its SCF unconverged, 2 runs (spin-polarised): 1.9 min (12 atoms, 108 k-points) and 8.8 min (24 atoms, 147 k-points) on 16 vCPUs.", "r²SCAN+rVV10 relaxation, 3 runs (12 atoms, spin-polarised): from 3.8 min (240 k-points, 4 steps) to 19 min (108 k-points, 5 steps) on 16 vCPUs, summing to 35 min.", "r²SCAN+rVV10 relaxation (24 atoms, 147 k-points, spin-polarised, 4 steps): 13 min on 32 vCPUs (AMD EPYC).", "r²SCAN+rVV10 single point with band energies, 3 runs (12 atoms, 294 k-points, spin-polarised): from 4.8 min (bands at 196 k-points) to 13 min (bands at 60 k-points) on 16 vCPUs, summing to 26 min.", "r²SCAN+rVV10 single point with density of states (12 atoms, 4×4×4 k-mesh, 8×8×8 k-mesh for the density of states, spin-polarised): 2.5 min on 16 vCPUs (AMD EPYC).", "r²SCAN+rVV10+SOC single point with density of states (12 atoms, 4×4×4 k-mesh, 8×8×8 k-mesh for the density of states): 6.6 min on 16 vCPUs (AMD EPYC).", "Together these used 80 vCPU-hours."]}}